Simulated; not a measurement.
{"formula": "KU2(PO4)3", "space_group": "R-3c", "property": "Bader charges", "method": {"name": "r²SCAN+U (U = 1 eV on uranium), with Bader's analysis of the density", "program": "our DFT code", "known_error": "In our tests on over 100 crystals, our DFT code's and VASP's mean charges of an element differed by 0.01 e in the median, and by about 0.3 e at most, in perchlorates, where our DFT code's match a calculation with all the electrons."}, "notes": ["A Bader charge is not an oxidation state: in a salt it's usually smaller, and in an alloy it also counts how the atoms share the space.", "Our own script averages the atoms' charges, and gives any maximum of the density on a bond between two like atoms of a non-metal or metalloid to those atoms.", "The values leave out spin–orbit coupling.", "The remaining notes are on the crystal's structure and ground state.", "The ground state's moments on uranium are the spins alone, without the orbital moments that spin–orbit coupling brings. The real moments on uranium, and their order, may be quite different, or they may vanish.", "In our tests on UO₂, CeO₂ and CeF₃, the gap in r²SCAN+U was about 1 to 3 eV too narrow (against the measured gaps in Chen and Kaltsoyannis, J. Phys. Chem. C 126, 11426, 2022; Lukens et al., Chemical Science, 2023; and Itoh et al., Journal of Luminescence, 2009).", "With spin–orbit coupling a gap in r²SCAN+U is usually too narrow, so it needn't be nearer the real one than the gap without.", "r²SCAN+U can choose the wrong magnetic order, or give one to a crystal that really has none."], "caution": "The crystal's structure or ground state is in some doubt; see the notes after the results.", "structure": {"cell": {"a": 9.205, "c": 24.94}, "sites": [["K", "6b", 0, 0, 0], ["U", "12c", 0, 0, 0.1497], ["P", "18e", 0.2946, 0, 0.25], ["O", "36f", 0.0203, 0.1982, 0.9086], ["O", "36f", 0.0278, 0.2137, 0.2001]], "relaxed_in": "r²SCAN+U (U = 1 eV on uranium)", "starting_structure": "a calculated one from the Materials Project"}, "values": {"mean_charges_e": {"K": 0.91, "U": 2.8, "P": 3.9, "O": -1.52}, "mean_basin_volumes_Å3": {"K": 21.9, "U": 17.6, "P": 2.8, "O": 18.2}}, "ground_state": {"method": "r²SCAN+U", "program": "our DFT code", "energy_above_hull_meV_per_atom": 0, "magnetic_order": "ferromagnetic", "kind_of_order_is_decided_in_this_method": false}, "notes_on_the_results": {"notes": ["The basins leave out 7% of the cell, where the density is under 0.001 electrons per bohr³.", "The remaining notes are on the crystal's structure and ground state.", "The magnetic order is undecided, since the lowest states are too close to rank with confidence.", "The gap depends on the order: in r²SCAN+U and on the same k-points, another state, with opposed spins and no net moment, has a gap that is 0.09 eV wider.", "An order of the f orbitals strains the crystal by up to 0.6% and shifts atoms by up to 0.05 Å, which is averaged out in the structure that is given."]}, "run_times": {"this_property": ["Our DFT code, r²SCAN+U single point with Bader charges (36 atoms, 72 k-points, spin-polarised): 89 s on 16 vCPUs (AMD EPYC)."]}}